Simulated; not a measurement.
{"formula": "Co2Pt", "space_group": "Cm", "property": "electric field gradients and quadrupole couplings", "method": {"name": "r²SCAN", "program": "dft", "known_error": "These runs use the DFT code's usual PAW data, as the ground state did."}, "notes": ["The gradients are for atoms at rest. Vzz is the tensor's principal value of largest size. A coupling is the size of eQVzz/h, for the isotope's tabulated quadrupole moment Q (Stone, IAEA, INDC(NDS)-0833, 2021). A site's number counts its element's sites in the structure's order.", "Spin–orbit coupling is left out, which can move the gradients at and beside Pt. In our tests it moved some heavy elements' by next to nothing, and Bi's in Bi₂Se₃ by over half.", "The gradients are those of the magnetic state, whose order, uneven filling of the orbitals or slight distortion can give a site a gradient or an asymmetry that the structure's symmetry forbids. Where it makes a site's atoms differ, the largest is given. An NQR line leaves out the hyperfine field of that order, which would split it.", "The remaining notes are on the crystal's structure and ground state.", "r²SCAN puts the magnetic metals Cr, Fe and Co too low in energy beside many of their compounds, so one that has been made can seem unstable, most of all where that element is among its competing phases.", "r²SCAN can give a metal moments that are too large, or that the real one lacks, and can choose the wrong order."], "caution": "Some of these results are doubtful; see the notes after them.", "structure": {"cell": {"a": 9.507, "b": 2.648, "c": 6.157, "beta": 104.1}, "sites": [["Co", "2a", 0, 0, 0], ["Co", "2a", 0.0605, 0, 0.6193], ["Co", "2a", 0.342, 0, 0.6778], ["Co", "2a", 0.6735, 0, 0.3573], ["Pt", "2a", 0.3984, 0, 0.2951], ["Pt", "2a", 0.7187, 0, 0.9437]], "relaxed_in": "r²SCAN", "starting_structure": "a calculated one from the Alexandria database"}, "values": {"sites": {"Co1": {"Vzz_1e21_V_per_m2": -1.03, "asymmetry": 0.27, "isotope": "59Co", "quadrupole_coupling_size_MHz": 10.5, "highest_NQR_line_MHz": 2.22}, "Co2": {"Vzz_1e21_V_per_m2": -1.3, "asymmetry": 0.53, "isotope": "59Co", "quadrupole_coupling_size_MHz": 13.3, "highest_NQR_line_MHz": 2.76}, "Co3": {"Vzz_1e21_V_per_m2": 1.49, "asymmetry": 0.37, "isotope": "59Co", "quadrupole_coupling_size_MHz": 15.2, "highest_NQR_line_MHz": 3.21}, "Co4": {"Vzz_1e21_V_per_m2": 1.3, "asymmetry": 0.72, "isotope": "59Co", "quadrupole_coupling_size_MHz": 13.2, "highest_NQR_line_MHz": 2.67}, "Pt1": {"Vzz_1e21_V_per_m2": -4.66, "asymmetry": 0.51, "Vzz_axis": "along b (towards a neighbouring Pt)"}, "Pt2": {"Vzz_1e21_V_per_m2": -4.41, "asymmetry": 0.73, "Vzz_axis": "along b (towards a neighbouring Pt)"}}}, "ground_state": {"method": "r²SCAN", "program": "dft", "energy_above_hull_meV_per_atom": 74, "magnetic_order": "ferromagnetic"}, "notes_on_the_results": {"notes": ["By Löwdin's projections in the DFT code, Pt1's d orbitals hold 9.01 electrons, and dxy + dx²−y² − (dxz + dyz)/2 − dz² is +0.04, with z along the axis of Vzz; Pt2's d orbitals hold 9.01 electrons, and dxy + dx²−y² − (dxz + dyz)/2 − dz² is +0.07, with z along the axis of Vzz. These counts move charge from anions to cations, so they compare only between sites with like neighbours, and to about 0.03 electron. A positive imbalance makes Vzz more positive, but uneven p orbitals, which aren't counted, often outweigh it.", "The gradient at Pt1 and Pt2 is what is left of large parts that cancel.", "At Co1, Co2, Co3 and Co4, a coarser mesh of k-points may change the gradient by up to a quarter, or by 0.04 × 10²¹ V/m² where it is small.", "We haven't compared a gradient at Pt1 and Pt2 with measurement, so the known error doesn't cover it.", "The remaining notes are on the crystal's structure and ground state.", "Another structure of this formula, one from Alexandria in space group Pnma, lies 34 meV per atom below the crystal."]}, "run_times": {"this_property": ["r²SCAN single point with electric field gradients (6 atoms, 6,075 k-points, spin-polarised): 2.1 min on 16 vCPUs (Intel Xeon).", "r²SCAN single point with electric field gradients on a coarser k-mesh as a check (6 atoms, 2,880 k-points, spin-polarised): 3.1 min on 16 vCPUs (Intel Xeon).", "r²SCAN single point (6 atoms, 1,152 k-points, spin-polarised): 2.6 min on 16 vCPUs (Intel Xeon).", "Together these used 2.1 vCPU-hours."]}}